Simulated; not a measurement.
{"formula": "HfZrO4", "space_group": "P2_1", "property": "point defect", "of": {"defect": "Al on Zr's site"}, "method": {"name": "DD-RSH-CAM supercell at one k-point, with the atoms relaxed from where r²SCAN left them after a search in PBEsol, and corrected for its size, with r²SCAN's changes of energy in a larger supercell of 192 atoms", "program": "VASP 6.6.1, with our DFT code for the band gap and the permittivities, and pydefect 0.10.1 for the correction", "known_error": "Four deep acceptors' levels were 0.4 to 1.2 eV deeper than measured; those tests had no larger supercell and no relaxation in the hybrid."}, "notes": ["Charges from +1 to −1 were calculated, in a supercell of 96 atoms whose images lie 10.5 Å apart. There, at one mean-value k-point, away from Γ, VASP relaxed 24 defect structures with PBEsol, and then, with r²SCAN, the best at each charge that the defect held. A relaxation stops, often at its first step in the second functional, once it is predicted to gain under 4 meV more in the first or 8 meV in the second, and that gain is counted. One that runs out of steps may have up to 50 meV left. The size correction (after Kumagai and Oba) uses a static permittivity of 20 to 26 by axis.", "VASP then relaxed the perfect cell and three of the defect's structures in DD-RSH-CAM, on the same lattice. The perfect cell's atoms moved by up to 0.06 Å, which gained 0.19 eV, and the defect's structures were given the same moves beforehand. The valence-band top is the perfect cell's highest level, moved by r²SCAN's step from its k-point to the true top. The gap of 6.74 eV is DD-RSH-CAM's by our DFT code on r²SCAN's structure, plus the 0.06 eV by which relaxing widened it at the cell's k-point. These values leave out spin–orbit coupling, which narrows the ground state's gap by 0.03 eV. DD-RSH-CAM's share of exact exchange falls from 100% at short range to 20% at long range, which is the inverse of the crystal's electronic permittivity, and is half way between at 0.3 Å. Where a band edge is made of d levels whose shell isn't full, DD-RSH-CAM's gap can be far too wide: by 1 to 3 eV in the monoxides from MnO to NiO (Liu et al., 2020, J. Phys.: Condens. Matter 32, 015502). In our tests it is 0.7 eV too wide in TiO₂, whose shell is empty, and in LiCoO₂, whose cobalt has no moment, it is 6.5 eV where HSE06 gives 4.2.", "This Al has no valence electron left to give once the defect's charge is −1, so at +1 the further holes are on the host's atoms, some of which may have formed a new bond. Only the nearest neighbours are listed, so longer bonds may be left out.", "The remaining notes are on the crystal's structure and ground state.", "The gap in r²SCAN is typically 20 to 30% too narrow, by our tests."], "values": {"host_band_gap_eV": 6.74, "stable_charges": [1, -1], "transition_levels": [{"charges": "+1/-1", "above_valence_band_eV": 2.06, "below_conduction_band_eV": 4.68}]}, "structure": {"cell": {"a": 5.051, "b": 5.078, "c": 5.267, "beta": 90.03}, "sites": [["Hf", "2a", 0.2324, 0, 0.032], ["Zr", "2a", 0.2341, 0.5011, 0.4687], ["O", "2a", 0.0367, 0.2498, 0.7327], ["O", "2a", 0.0386, 0.7501, 0.7709], ["O", "2a", 0.428, 0.1387, 0.3662], ["O", "2a", 0.4338, 0.6433, 0.133]], "relaxed_in": "r²SCAN", "starting_structure": "an ordered model of a disordered alloy, made by putting other elements into a structure from the Materials Project or the Crystallography Open Database and relaxing it with the learned potential PET-OMat"}, "ground_state": {"method": "r²SCAN", "program": "our DFT code", "energy_above_hull_meV_per_atom": 19, "magnetic_order": "none"}, "notes_on_the_results": {"notes": ["With r²SCAN, VASP also relaxed the states that are stable or nearly so in a larger supercell, of 192 atoms whose images lie 14.3 Å apart, and corrected them likewise. That changed their energies by 0.00 eV at +1, +0.02 eV at 0 and +0.03 eV at −1. DD-RSH-CAM wasn't run in that cell, and its energies at those charges are given the same changes.", "As the Fermi level rises through the gap, the defect's charge goes from +1 to −1. (+1/−1) lies 2.06 eV above the valence-band top and 4.68 eV below the conduction-band bottom. It takes more than one electron at once (negative U), and there the charge 0 lies 0.13 eV higher.", "Counting from the valence-band top, the study from r²SCAN's energies, in HSE06's gap of 5.7 eV, has (+1/−1) at 1.17 eV. That puts (+1/−1) 4.54 eV below HSE06's conduction-band bottom.", "At a charge of −1, it has 6 O at 1.88 to 2.17 Å, where Zr had 7 O at 2.04 to 2.31 Å. At a charge of +1, it has 6 O at 1.83 to 2.30 Å, where Zr had 7 O at 2.04 to 2.31 Å, and lies 0.5 Å off the site, and one O atom has moved 1.1 Å off its site.", "The defect's own relaxation in DD-RSH-CAM gained 0.10 eV at +1, 0.12 eV at 0 and 0.04 eV at −1.", "The following capture's numbers are only for information, and aren't settled, since one of its two states isn't counted as stable. At a charge of 0 the defect can capture an electron from the conduction-band bottom, which frees 4.82 eV. The atoms then move, by 3.3 amu^½ Å in mass-weighted distance, and give 1.64 eV to phonons, so the emission peaks at 3.18 eV. Of that relaxation, 0.34 eV is the correction for the cell's size, mostly for the ions' polarisation beyond it. The motion and its forces are only those within the cell. By the forces that set off that motion, the phonons' mean energy is 51 meV, and so the Huang–Rhys factor is 32. That makes the band 0.68 eV wide at half its height in the cold, and 0.78 eV at 300 K. The two states' parabolas cross 1.5 eV up, which is the classical barrier to capture without light. Any error in DD-RSH-CAM's gap passes into these energies. This capture is at the level (0/−1), 1.92 eV above the valence-band top and 4.82 eV below the conduction-band bottom. That isn't among the levels above, since the state at a charge of 0 misses being stable by 0.13 eV where it comes nearest. In that state, with one unpaired electron and 79% of the atoms' spin on one O, it has 6 O at 1.90 to 2.02 Å, where Zr had 7 O at 2.04 to 2.31 Å, and lies 0.4 Å off the site."]}, "run_times": {"this_property": ["Our DFT code, r²SCAN DFPT permittivity and Born charges with their ground state (12 atoms, 90 k-points, 90-point k-mesh for the density and further k-points of its own for the field's response): 8 s on 16 vCPUs (AMD EPYC).", "Our DFT code, RPA@r²SCAN dielectric matrix at one q-point with its ground state (12 atoms, 4 k-points, 1,213 empty bands, 150 eV screening cutoff): 12 s on 16 vCPUs (AMD EPYC).", "Our DFT code, DD-RSH-CAM single point (12 atoms, 36 k-points): 28 s on 16 vCPUs (Intel Xeon).", "Our DFT code, DD-RSH-CAM's screened stand-in single point with band energies (12 atoms, 36 k-points, bands at 9 k-points): 82 s on 16 vCPUs (AMD EPYC).", "Our DFT code, r²SCAN single point (12 atoms, 90 k-points): 17 s on 4 vCPUs (Intel Xeon Platinum 8488C).", "Our DFT code, HSE06 single point with band energies (12 atoms, 36 k-points, bands at 9 k-points): 2.0 min on 16 vCPUs (AMD EPYC).", "Our DFT code, r²SCAN single point with band energies (12 atoms, 128 k-points, bands at 4 k-points): 21 s on 4 vCPUs (Intel Xeon).", "Our DFT code, r²SCAN DFPT Γ-point phonons, permittivity and Born charges with their ground state (12 atoms, 90 k-points, 90-point k-mesh for the density and further k-points of its own for the field's response): 1.8 min on 4 vCPUs (Intel Xeon 6975P-C).", "pydefect, finite-size charge corrections, 29 runs: 2 to 3 s each on 4 vCPUs (AMD EPYC), summing to 68 s.", "Its runs, timed or not, include those on the perfect crystal, and the semilocal search for the defect's structures."]}}